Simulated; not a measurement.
{"formula": "Co3(PO4)2·H2O", "space_group": "P2_1/c", "property": "altermagnetism and spin splitting", "method": {"name": "r²SCAN+U (U = 2.3 eV on Co)", "program": "dft", "known_error": "Its classing of a given order agreed with a second analysis for all 137 antiferromagnets in our tests, and r²SCAN overstated the largest splitting by 40% in the one metal that we set against photoemission (Yang et al., arXiv:2405.12575)."}, "notes": ["These values belong to the calculated collinear order, which may well not be the real one, and another order would have others.", "The remaining notes are on the crystal's structure and ground state.", "In our tests on oxides, the gap in r²SCAN with a U missed measured ones by 0.5 eV on average, and was about as often too wide as too narrow.", "r²SCAN+U can choose the wrong magnetic order, or give one to a crystal that really has none."], "caution": "Some of these results are doubtful; see the notes after them.", "values": {"is_altermagnet": true, "largest_spin_moment_within_a_sphere_μB": 2.62, "wave_type": "d", "mean_splitting_in_the_top_1_eV_of_filled_states_eV": 0.01, "mean_splitting_in_the_bottom_1_eV_of_empty_states_eV": 0.003, "largest_splitting_in_those_filled_states_eV": 0.065, "is_clearly_below_other_sorts_of_order": false, "best_other_order_less_best_altermagnet_meV_per_magnetic_atom": null}, "structure": {"cell": {"a": 8.736, "b": 4.881, "c": 16.818, "beta": 95.88}, "sites": [["Co", "4e", 0.068, 0.2108, 0.3468], ["Co", "4e", 0.168, 0.295, 0.0582], ["Co", "4e", 0.4347, 0.5075, 0.3234], ["H", "4e", 0.4122, 0.702, 0.0669], ["H", "4e", 0.429, 0.0526, 0.4078], ["P", "4e", 0.1844, 0.7088, 0.4458], ["P", "4e", 0.2643, 0.0172, 0.2211], ["O", "4e", 0.0383, 0.6479, 0.9024], ["O", "4e", 0.1138, 0.64, 0.711], ["O", "4e", 0.1406, 0.0992, 0.9525], ["O", "4e", 0.2164, 0.675, 0.0305], ["O", "4e", 0.2468, 0.2422, 0.2855], ["O", "4e", 0.3099, 0.1599, 0.1446], ["O", "4e", 0.3181, 0.7489, 0.397], ["O", "4e", 0.4046, 0.6684, 0.7453], ["O", "4e", 0.4788, 0.2317, 0.4159]], "relaxed_in": "r²SCAN+U (U = 2.3 eV on Co)", "starting_structure": "a measured one from the Crystallography Open Database"}, "ground_state": {"method": "r²SCAN+U", "program": "dft", "energy_above_hull_meV_per_atom": 12, "magnetic_order": "antiferromagnetic"}, "notes_on_the_results": {"notes": ["In the calculated order, spins are opposed in all of the Co1–Co2 pairs at 3.41 Å and in all at 3.57 Å. An element's sites are numbered as they come in the structure. The real crystal's pattern can be another.", "It is an altermagnet, of d-wave type. No translation or inversion takes one spin's atoms to the other's, but a twofold screw rotation does. So the two spins' bands are split, with a sign that changes across two surfaces through Γ. Of the orders that were searched, the best that isn't an altermagnet came out no higher than it. That compares the best order of each sort on the structure and k-points of the search's rougher runs, and so leaves out what each gains by relaxing. An order that alternates from cell to cell is no altermagnet. For each of the 7 distinct ways to double the cell, the one that is most like this order was also run, with no atom moved from this order's own relaxed structure. The lowest of those, which alternates across the (001) planes, lies within 0.5 meV per Co of it, which is too close to rank.", "The splittings leave out spin–orbit coupling, and are between each band and the same band of the other spin at its k-point. A mean splitting is over a mesh of 251 k-points that is skewed to keep off the planes where symmetry allows no splitting. The largest splitting found in the top 1 eV of the filled states is 0.065 eV, between −0.80 and −0.74 eV from the valence top, at a point near k = (0.25, 0.3, −0.31). Bands are paired in order of energy, which understates a splitting where they cross. Here k is in the reciprocal axes of the conventional cell."]}, "run_times": {"this_property": ["r²SCAN+U single point with band energies (64 atoms, 70 k-points, bands at 125 k-points, spin-polarised): 4.8 min on 16 vCPUs (Intel Xeon).", "r²SCAN+U single point, 8 runs (spin-polarised): from 1.9 min (64 atoms, 48 k-points) to 10 min (128 atoms, 24 k-points) on 16 vCPUs (Intel Xeon), summing to 54 min.", "Together these used 16 vCPU-hours."]}}